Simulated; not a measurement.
{"formula": "Cu3Al", "space_group": "Fm-3m", "property": "relaxed structure and formation energy", "method": {"name": "r²SCAN", "program": "dft", "known_error": "On alloys and other crystals with few anions or none in our tests, it missed measured formation enthalpies by 0.05 eV per atom and volumes by 1.5% on average."}, "notes": ["A learned potential took the relaxation's first steps, and DFT finished it. No distortion of lower symmetry was looked for, except any that an order of spins or orbitals brings, so the crystal may be unstable against one.", "The hull is built from a list of measured and predicted phases of these elements, in the same method. Most of those were relaxed by a learned potential and then loosely by DFT, which in a few left the potential's cell as it was.", "In our tests the cohesive energies of 22 transition metals missed by 0.4 eV per atom on average, and a compound carries its elements' errors in proportion.", "The states at the Fermi level are averaged over about 0.1 eV.", "A label such as Cu1 counts that element's sites, in the structure's order.", "The formation energy is relative to fcc Cu and fcc Al.", "A real form can lie above another if it is made at high pressure or temperature. DFT can also misrank two forms, as r²SCAN puts rutile above anatase, and hcp Co above bcc."], "values": {"formation_energy_eV_per_atom": -0.182, "energy_above_hull_meV_per_atom": 17, "cohesive_energy_eV_per_atom": 4.0, "band_gap_eV": 0.0, "states_at_fermi_level_per_eV_per_atom": 0.26, "unenhanced_sommerfeld_coefficient_mJ_per_K2_per_mol_of_atoms": 0.61, "density_g_per_cm3": 7.48, "volume_Å3_per_atom": 12.08, "magnetic_order": "none", "dimensions_of_bonding": 3, "is_polar": false, "nearest_neighbours_Å": {"Cu–Al": 2.5, "Cu–Cu": 2.5}, "neighbours": {"Cu1": "8 Cu at 2.50 Å and 6 Al at 2.89 Å", "Cu2": "4 Al at 2.50 Å and 10 Cu (4 at 2.50 and 6 at 2.89 Å)", "Al": "14 Cu (8 at 2.50 and 6 at 2.89 Å)"}, "lowest_mixture_of_other_formulas": [{"formula": "Cu10Al3", "space_group": "P6_3/m", "share_of_atoms": 0.75, "formation_energy_eV_per_atom": -0.188, "structure_is_by_analogy": true}, {"formula": "Cu9Al4", "space_group": "P-43m", "share_of_atoms": 0.25, "formation_energy_eV_per_atom": -0.23, "structure_is_from": "the Materials Project"}], "energy_above_that_mixture_meV_per_atom": 16}, "measured": ["Measured on Cu3Al (phase not stated): formation enthalpy -16.8 kcal/mol (298 K).", "Measured on Cu3Al (phase not stated): formation enthalpy -16.8 kcal/mol, or -0.182 eV/atom (298 K)."], "structure": {"cell": {"a": 5.781}, "sites": [["Cu", "4a", 0, 0, 0], ["Cu", "8c", 0.25, 0.25, 0.25], ["Al", "4b", 0.5, 0.5, 0.5]], "relaxed_in": "r²SCAN", "before_relaxation": {"source": "a calculated one from the Materials Project", "space_group": "Fm-3m", "cell": {"a": 5.776}, "sites": [["Cu", "4a", 0, 0, 0], ["Cu", "8c", 0.25, 0.25, 0.25], ["Al", "4b", 0.5, 0.5, 0.5]]}}, "notes_on_the_results": {"notes": ["The crystal lies 17 meV per atom above another structure of this formula, one from the Materials Project in space group Pmmn. That structure has a formation energy of −0.199 eV per atom and 12.0 Å³ per atom, and is listed with 8 atoms in its primitive cell. On its own mesh of k-points, that structure's gap is zero in r²SCAN. The Materials Project or the COD lists a sample in that space group.", "The relaxed crystal is itself among the listed phases, one from the Materials Project, and the Materials Project or the COD lists a sample in its space group.", "No lower state came from starting with parallel spins."]}, "run_times": {"relaxation_and_ground_state": ["r²SCAN single point, 4 runs (4 atoms): from 2 s (9×9×9 k-mesh, light settings) to 15 s (9×9×9 k-mesh, spin-polarised, light settings) on 4 vCPUs (AMD EPYC), summing to 29 s.", "r²SCAN relaxation, 2 runs (4 atoms, 4 steps): 13 s (9×9×9 k-mesh) and 38 s (16×16×16 k-mesh) on 4 vCPUs (AMD EPYC).", "r²SCAN single point with band energies (4 atoms, 1,024 k-points, bands at 145 k-points): 8 s on 4 vCPUs (AMD EPYC).", "Together these used 5.9 vCPU-minutes."]}}